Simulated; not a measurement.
{"material": "amorphous Sb₂₉Ge₂₃S₂₄Se₂₄", "nominal_atomic_percent": {"Ge": 23.0, "S": 24.0, "Sb": 29.0, "Se": 24.0}, "how_its_cells_were_made": "A learned potential (a NEP) cooled 6 melts of about 100 atoms (starting temperature 1200 K) at 0.7 K/ps, under 0.3 GPa, and another, PET-MAD, annealed them. VASP, in r²SCAN+rVV10 without spin, then relaxed each glass's atoms and volume at 0 K. The melts were cooled under a load, which was chosen to bring six trial glasses near their measured densities. So fast a quench leaves more disorder than a real glass has, and the composition may really crystallise or unmix.", "cell": "Number 6 of 6. One cell's values scatter about the glass's.", "atoms_in_the_cell": {"Ge": 24, "S": 25, "Sb": 30, "Se": 25}, "structure": {"method": "A learned potential's quench, last relaxed in r²SCAN+rVV10 by our DFT code.", "cubic_cell_side_angstrom": 14.31, "positions_angstrom": {"Ge": [[12.76, 7.69, 13.74], [2.94, 10.2, 7.38], [1.85, 1.43, 8.74], [10.55, 2.6, 9.6], [5.53, 11.06, 13.11], [13.25, 12.63, 1.43], [7.75, 12.85, 10.07], [2.54, 6.97, 9.77], [13.04, 7.64, 10.15], [7.91, 0.64, 4.41], [3.0, 3.23, 10.02], [4.3, 3.86, 2.28], [1.79, 8.15, 12.78], [8.75, 4.96, 7.61], [3.48, 2.55, 13.36], [7.12, 5.28, 0.5], [12.99, 8.66, 5.56], [11.12, 1.38, 2.68], [8.61, 12.24, 2.65], [8.07, 2.22, 9.59], [10.39, 0.31, 4.91], [8.66, 7.93, 6.76], [3.93, 14.29, 13.02], [8.21, 11.09, 6.02]], "S": [[9.87, 9.42, 5.7], [6.78, 9.18, 6.8], [7.25, 9.8, 12.5], [4.84, 11.54, 8.07], [9.17, 11.0, 9.43], [5.02, 5.51, 3.58], [7.83, 14.27, 2.2], [6.18, 13.7, 5.26], [0.21, 6.46, 13.23], [0.08, 13.69, 3.03], [4.05, 10.8, 11.43], [8.16, 6.24, 2.2], [11.6, 7.99, 11.84], [13.22, 5.47, 9.75], [3.37, 6.67, 11.77], [7.0, 3.89, 8.51], [6.59, 1.71, 11.2], [9.35, 11.37, 0.72], [12.04, 8.85, 8.56], [0.88, 8.52, 10.32], [13.12, 9.82, 0.08], [10.34, 12.39, 4.1], [3.76, 9.94, 5.19], [13.89, 10.2, 3.91], [2.79, 13.48, 0.62]], "Sb": [[1.42, 12.79, 7.21], [12.38, 3.65, 13.56], [8.51, 9.07, 0.18], [13.35, 14.25, 6.23], [0.7, 1.5, 1.89], [11.97, 10.41, 2.26], [6.46, 8.14, 2.03], [14.08, 5.43, 6.34], [11.4, 14.19, 0.41], [1.61, 10.14, 2.33], [5.19, 3.73, 11.54], [11.3, 12.98, 7.82], [2.98, 6.7, 4.49], [5.15, 3.06, 5.74], [13.26, 11.04, 8.73], [4.11, 13.15, 10.54], [1.01, 11.68, 14.23], [13.66, 1.08, 13.53], [10.26, 11.22, 11.62], [1.33, 13.49, 10.06], [9.65, 2.74, 13.96], [11.27, 4.7, 11.1], [5.41, 0.56, 7.27], [4.84, 12.51, 2.11], [13.79, 5.67, 2.28], [2.81, 11.96, 4.13], [2.07, 7.14, 1.76], [12.17, 0.51, 9.9], [13.72, 2.18, 8.01], [5.92, 9.69, 9.21]], "Se": [[7.44, 2.96, 4.59], [13.11, 2.65, 3.24], [5.52, 6.9, 14.21], [7.0, 10.85, 3.66], [1.47, 4.52, 4.58], [2.61, 0.77, 6.5], [3.91, 1.97, 3.65], [6.15, 13.31, 13.48], [12.39, 6.4, 4.46], [6.12, 3.15, 0.88], [2.46, 4.53, 0.92], [0.84, 7.82, 6.48], [9.55, 13.72, 11.58], [8.11, 0.31, 8.13], [1.5, 2.96, 11.82], [8.26, 5.94, 5.54], [11.55, 6.78, 1.18], [4.51, 10.22, 0.82], [4.15, 7.9, 8.25], [2.22, 5.01, 8.48], [8.68, 5.01, 13.05], [12.91, 11.39, 11.23], [9.75, 3.3, 2.17], [9.21, 6.95, 8.87], [10.56, 3.48, 7.34]]}}, "density": {"method": "The volume that VASP's r²SCAN+rVV10 gave after the learned potential's quench.", "known_error": "It was about 4% under the measured density in 32 chalcogenide glasses and films.", "g_per_cm3": 4.63}, "thermal_conductivity": {"method": "Calculated by the harmonic theory of Allen and Feldman, in r²SCAN+rVV10 without spin, by our plane-wave PAW DFT code. That relaxed the cell's atoms again at its volume, to 0.003 eV/Å, and found its force constants by perturbation theory, at 300 eV and Γ. They were interpolated to 4×4×4 wavevectors, with the long-ranged forces of the Born charges. A mode's diffusivity sums its couplings to the others by the heat flux, and we gave that sum's delta function a Gaussian's standard deviation of 0.43 meV, which is four spacings of the lower half of the modes. The modes have Bose–Einstein statistics, and the structure is frozen at every temperature. Anharmonicity, the long free paths of sound waves, any electrons' heat and a film's interfaces are left out.", "known_error": "It usually reads low, and it failed its check on changes. For about 35 chalcogenide glasses and films at room temperature, it gave a median of about 0.75 of the measured value, and 0.6 to 1.15 for eight in ten. Most bulk selenides read about 0.7, as did Ge₂Sb₂Te₅, the best-measured film, while one laboratory's films and two Te-rich glasses mostly read high. It followed the changes among bulk Ge–Ga–Se glasses, but among like tellurides it did worse than assuming none. Other temperatures are unchecked, and many such glasses soften or crystallise below 600 K.", "at_300_k_w_per_m_k": 0.156, "along_x_y_and_z_at_300_k_w_per_m_k": [0.152, 0.178, 0.139], "by_temperature_w_per_m_k": {"100 K": 0.14, "150 K": 0.149, "200 K": 0.153, "250 K": 0.155, "300 K": 0.156, "400 K": 0.158, "500 K": 0.158, "600 K": 0.159}}, "dielectric_response": {"method": "Perturbation theory in r²SCAN+rVV10 by our DFT code, on one shifted k-point, with the ions' part from the harmonic modes at Γ. One soft mode can dominate that part in a cell.", "known_error": "These weren't checked against measurements, and defect levels in a quenched cell's gap can inflate them. In 99 chalcogenide cells the electronic constant was a median 6% above that of a method in VASP, and the static one 9%. In this cell, the program warned that the k-points may be too few for this response.", "electronic_dielectric_constant": 11.3, "static_dielectric_constant": 23.6, "mean_born_charges_e": {"Ge": 2.2, "S": -2.15, "Sb": 1.56, "Se": -1.84}}, "run_times": ["r²SCAN+rVV10 relaxation, perturbation theory with a field and Allen–Feldman sums in our DFT code (104 atoms): 966 s on 16 vCPUs (AMD EPYC)."]}